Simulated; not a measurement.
{"material": "amorphous SiO₂/largely crystalline HfO₂ with an oxide layer of 75% Li and 25% Pr", "family": "dipole layers between amorphous silica and largely crystalline hafnia", "design": {"dopant": "Pr", "codopant": "Li", "share": 75}, "added_cations_1e14_per_cm2": {"Li": 5.44, "Pr": 1.81}, "method": "Learned potentials made this structure. NEP89 quenched the two films, and PET-MAD relaxed them, and then, with every mass set to 25 u, melted the middle of the stack at 5000 K, held it at 3200 K for 4.5 ps, cooled it to 1400 K in 9 ps and then to 100 K, and relaxed it. r²SCAN in our DFT code at 500 eV (PAW, Γ point, dipole correction) then relaxed it for up to 12 steps, towards 0.12 eV/Å. Atoms tagged 0 stayed where the potentials put them, and those tagged 2 moved as one body. The undoped stacks' and crystalline oxides' values were calculated beforehand in our DFT code, with the same PAW files. A threshold shift is the vacuum step of a blank, which is the same stack with a layer of HfO₂, less this stack's. The learned potential is poor for open 4f shells, so it melted La in place of Pr, and only the DFT relaxation tells the two apart. There Pr is trivalent, with its 4f electrons held in the core, so their levels are left out of the gap.", "check_against_measurements": "This method missed its check: for six elements, differences between mean shifts were 0.32 V off, where 0.25 was allowed and predicting no change gives 0.44. That supports a large change's direction, and not its size. The other quantities are unchecked. No measured shift was compared for Li. No measured shift was compared for Pr.", "limits": "There is no silicon channel, gate metal or fixed charge, and the layer was put at the interface by hand. The potentials have no explicit long-range electrostatics. PET-MAD's energies favour large dipoles more than r²SCAN's do, so it probably exaggerates differences between layers. The slab's free faces can set its gap. The melt's height is fixed by an assumed volume for each oxide, which the added thickness mostly repeats.", "note": "This is one small glass. Its step scatters from glass to glass by 0.6 to 1.2 V, depending on the layer, so only the mean of many is a prediction. A state's shares are as our DFT code divides it among the atoms, and another division would give other shares.", "caution": "Some of these results are doubtful; see the notes after them.", "zero_of_the_shifts": "The blank only adds HfO₂ to HfO₂, which should shift nothing, yet its vacuum step lies 0.26 ± 0.05 V from that of the stack with no layer, for an unknown cause. So the zero of these shifts is unsure by about that much, and those from the blank were mostly more negative than the measured ones.", "threshold_shift_of_all_cells_V": {"mean": -0.906, "standard_error": 0.068, "cells": 128, "mean_from_the_stack_with_no_layer": -0.641}, "r2SCAN": {"vacuum_step_hafnia_less_silica_eV": 0.568, "slab_gap_eV": 3.413, "highest_filled_state_shares": {"O": 0.95, "Si": 0.0, "Hf": 0.05, "Li": 0.0, "Pr": 0.0}, "lowest_empty_state_shares": {"O": 0.6, "Si": 0.39, "Hf": 0.0, "Li": 0.01, "Pr": 0.0}, "threshold_shift_V": -1.534, "largest_force_left_eV_per_angstrom": 0.102, "dopants": {"Li": {"effective_coordination_number": 3.22, "oxygen_bond_angstrom": 1.946, "share_of_its_oxygens_on_Si": 0.74, "share_of_its_oxygens_on_Hf": 0.53}, "Pr": {"effective_coordination_number": 5.8, "oxygen_bond_angstrom": 2.407, "share_of_its_oxygens_on_Si": 0.5, "share_of_its_oxygens_on_Hf": 0.7}}, "Si_O_Si_bridges": 39, "oxygens_on_one_Si": 18, "O_O_bonds": 0}, "HSE06_on_that_structure": {"vacuum_step_hafnia_less_silica_eV": 0.537, "slab_gap_eV": 4.347}, "structure_from_the_learned_potentials": {"cell_angstrom": [10.5, 10.5, 28.0], "elements": "O Si Si Si O O O Si O O O O O O O Si O O Si Si O O Si O O Si O O Si O Si O Si O Si O O O Si O O O O O Si Si O O O Si O O O O Si O O Si O O O O O Si O Si O Si Si Si O O O O Hf O O O Hf Hf O Hf O Hf Hf O O Hf O O O O Hf O O O O Hf Hf O O O Hf O O Hf O O O O Hf O Hf Hf O O Hf Hf Hf O O O O O O O O O Hf O O Hf Hf Hf Hf O O O O Hf O O O O Li Pr Li Li O O Pr Li O O Li O Li O", "tags": "00010101100101010011101101110001011110000001000010010101011110101100010112121211111222221212111212222222112122211212121121221211112122121122211111111111111111", "positions_angstrom": [[7.743, 0.365, 5.58], [9.655, 6.299, 8.199], [7.18, 1.645, 6.456], [8.467, 6.666, 10.912], [1.966, 5.513, 5.783], [2.319, 3.382, 9.658], [10.245, 7.582, 7.414], [2.263, 9.659, 10.417], [2.287, 0.814, 10.718], [6.762, 8.245, 5.386], [7.498, 1.3, 8.034], [10.227, 2.175, 13.227], [8.402, 5.485, 7.549], [6.814, 9.668, 12.651], [0.429, 5.288, 8.121], [9.523, 1.971, 11.832], [3.124, 0.401, 6.807], [3.268, 7.054, 7.545], [1.817, 1.042, 17.811], [1.553, 5.733, 12.918], [7.118, 6.298, 10.076], [9.973, 4.476, 5.829], [5.735, 6.153, 10.89], [5.66, 7.502, 11.814], [5.882, 6.712, 7.374], [0.906, 8.722, 12.826], [8.508, 8.24, 11.28], [7.03, 10.026, 10.141], [1.796, 0.036, 7.677], [5.55, 1.588, 6.256], [4.544, 6.226, 8.132], [1.616, 9.912, 13.648], [3.195, 3.532, 8.223], [9.585, 6.501, 9.773], [0.543, 6.489, 15.641], [8.133, 2.831, 11.821], [0.928, 9.088, 11.204], [1.057, 1.199, 8.571], [6.973, 10.341, 8.582], [4.412, 6.795, 5.247], [4.245, 4.676, 7.749], [9.366, 8.758, 5.395], [4.045, 2.17, 8.332], [0.584, 5.646, 14.263], [7.913, 9.271, 5.975], [8.308, 4.665, 6.152], [7.144, 5.593, 5.348], [2.264, 9.379, 8.722], [0.774, 5.338, 11.642], [2.872, 6.86, 5.967], [5.365, 10.351, 8.224], [4.589, 6.31, 9.748], [7.734, 9.245, 7.624], [3.568, 9.057, 11.06], [6.051, 6.814, 5.762], [0.055, 2.422, 10.624], [7.751, 3.126, 6.126], [7.963, 9.733, 11.485], [2.082, 10.257, 16.857], [4.859, 8.3, 14.056], [1.027, 2.293, 17.06], [1.903, 3.441, 7.211], [8.434, 5.726, 12.231], [0.908, 4.65, 6.688], [5.728, 4.878, 11.854], [6.212, 8.222, 13.217], [0.64, 10.018, 6.706], [0.274, 8.526, 6.215], [4.538, 0.976, 7.374], [1.46, 1.958, 9.944], [1.712, 7.989, 5.577], [9.04, 0.401, 11.592], [2.698, 1.769, 14.364], [2.224, 5.865, 20.932], [10.15, 5.923, 18.631], [10.197, 2.37, 20.725], [3.829, 4.108, 18.845], [2.225, 9.366, 20.935], [5.077, 2.428, 18.625], [2.302, 4.067, 17.575], [8.344, 0.438, 14.889], [2.498, 8.122, 17.546], [8.947, 4.452, 18.041], [3.691, 9.364, 22.332], [6.355, 0.621, 21.23], [7.47, 2.373, 20.933], [4.942, 5.871, 20.748], [6.355, 7.619, 21.231], [7.014, 8.776, 16.44], [4.986, 0.618, 22.705], [5.377, 0.653, 15.552], [7.801, 4.121, 22.749], [7.352, 4.389, 16.94], [6.299, 4.166, 18.983], [0.955, 4.252, 19.128], [7.468, 9.371, 20.936], [0.878, 0.472, 19.013], [3.69, 2.364, 22.332], [8.947, 2.37, 22.313], [10.24, 7.62, 22.68], [7.799, 0.622, 22.748], [10.196, 5.869, 20.725], [3.689, 5.865, 22.33], [4.942, 9.37, 20.749], [4.34, 8.846, 17.306], [6.223, 9.321, 18.183], [2.542, 7.614, 22.749], [7.776, 3.871, 14.958], [2.543, 4.115, 22.748], [4.986, 7.616, 22.706], [1.111, 0.615, 21.213], [3.543, 3.972, 15.997], [5.007, 5.845, 18.618], [1.11, 4.114, 21.21], [8.062, 10.203, 18.499], [2.542, 0.614, 22.753], [3.737, 3.356, 14.192], [8.947, 5.868, 22.313], [7.276, 4.151, 12.937], [0.818, 5.479, 16.904], [10.241, 4.116, 22.681], [6.498, 2.572, 16.984], [10.238, 0.619, 22.681], [4.986, 4.118, 22.707], [5.738, 2.873, 13.751], [4.943, 2.371, 20.75], [5.775, 0.64, 19.06], [8.99, 7.499, 18.614], [9.739, 9.334, 18.594], [6.053, 5.838, 16.86], [2.225, 2.363, 20.935], [8.645, 8.858, 15.333], [1.11, 7.616, 21.211], [8.946, 9.369, 22.313], [6.846, 1.73, 15.147], [7.469, 5.87, 20.934], [1.699, 7.639, 15.801], [1.069, 7.73, 18.955], [7.8, 7.619, 22.747], [6.355, 4.12, 21.231], [10.196, 9.369, 20.725], [3.228, 6.29, 17.827], [3.214, 1.811, 18.108], [2.908, 4.88, 13.236], [9.212, 6.648, 13.72], [0.38, 0.993, 14.942], [3.671, 7.839, 12.432], [0.788, 4.684, 10.059], [1.902, 7.38, 12.925], [7.353, 7.51, 14.078], [3.589, 10.037, 14.958], [5.889, 7.423, 15.735], [10.013, 9.576, 16.598], [9.959, 8.518, 13.549], [5.211, 9.214, 10.518], [6.075, 7.553, 19.123], [10.088, 2.836, 18.83], [9.506, 6.971, 15.769]]}, "structure_after_r2SCAN": {"cell_angstrom": [10.5, 10.5, 28.0], "elements": "O Si Si Si O O O Si O O O O O O O Si O O Si Si O O Si O O Si O O Si O Si O Si O Si O O O Si O O O O O Si Si O O O Si O O O O Si O O Si O O O O O Si O Si O Si Si Si O O O O Hf O O O Hf Hf O Hf O Hf Hf O O Hf O O O O Hf O O O O Hf Hf O O O Hf O O Hf O O O O Hf O Hf Hf O O Hf Hf Hf O O O O O O O O O Hf O O Hf Hf Hf Hf O O O O Hf O O O O Li Pr Li Li O O Pr Li O O Li O Li O", "tags": "00010101100101010011101101110001011110000001000010010101011110101100010112121211111222221212111212222222112122211212121121221211112122121122211111111111111111", "positions_angstrom": [[7.743, 0.365, 5.58], [9.655, 6.299, 8.199], [7.18, 1.645, 6.456], [8.56, 6.846, 10.913], [1.966, 5.513, 5.783], [2.351, 3.426, 9.65], [10.245, 7.582, 7.414], [2.343, 9.727, 10.398], [2.395, 0.89, 10.648], [6.762, 8.245, 5.386], [7.498, 1.3, 8.034], [10.407, 2.329, 13.193], [8.402, 5.485, 7.549], [6.936, 9.814, 12.625], [0.429, 5.288, 8.121], [9.628, 2.128, 11.849], [3.124, 0.401, 6.807], [3.268, 7.054, 7.545], [2.08, 1.414, 17.794], [1.685, 5.959, 12.932], [7.188, 6.544, 10.085], [9.973, 4.476, 5.829], [5.814, 6.314, 10.901], [5.746, 7.654, 11.856], [5.882, 6.712, 7.374], [1.044, 8.962, 12.867], [8.7, 8.424, 11.225], [7.099, 10.104, 10.142], [1.796, 0.036, 7.677], [5.55, 1.588, 6.256], [4.544, 6.226, 8.132], [1.791, 10.147, 13.667], [3.195, 3.532, 8.223], [9.635, 6.526, 9.766], [0.77, 6.806, 15.652], [8.274, 3.034, 11.843], [1.011, 9.262, 11.233], [1.057, 1.199, 8.571], [6.973, 10.341, 8.582], [4.412, 6.795, 5.247], [4.245, 4.676, 7.749], [9.366, 8.758, 5.395], [4.045, 2.17, 8.332], [0.768, 5.893, 14.313], [7.913, 9.271, 5.975], [8.308, 4.665, 6.152], [7.144, 5.593, 5.348], [2.264, 9.379, 8.722], [0.883, 5.532, 11.678], [2.872, 6.86, 5.967], [5.365, 10.351, 8.224], [4.664, 6.347, 9.744], [7.734, 9.245, 7.624], [3.659, 9.132, 11.019], [6.051, 6.814, 5.762], [0.122, 2.539, 10.586], [7.751, 3.126, 6.126], [8.088, 9.881, 11.467], [2.311, 10.642, 16.804], [4.983, 8.56, 14.067], [1.265, 2.639, 17.033], [1.903, 3.441, 7.211], [8.542, 5.953, 12.25], [0.908, 4.65, 6.688], [5.867, 5.043, 11.866], [6.339, 8.388, 13.25], [0.64, 10.018, 6.706], [0.274, 8.526, 6.215], [4.538, 0.976, 7.374], [1.496, 2.001, 9.918], [1.712, 7.989, 5.577], [9.114, 0.583, 11.556], [2.929, 2.035, 14.366], [2.521, 6.257, 20.937], [10.422, 6.296, 18.647], [10.494, 2.761, 20.731], [4.121, 4.49, 18.828], [2.522, 9.757, 20.94], [5.344, 2.795, 18.646], [2.582, 4.432, 17.584], [8.584, 0.738, 14.922], [2.737, 8.442, 17.527], [9.231, 4.823, 18.044], [3.988, 9.756, 22.338], [6.652, 1.013, 21.236], [7.768, 2.764, 20.938], [5.24, 6.262, 20.754], [6.652, 8.011, 21.236], [7.226, 9.078, 16.441], [5.283, 1.01, 22.71], [5.642, 0.928, 15.61], [8.098, 4.513, 22.754], [7.617, 4.725, 16.971], [6.589, 4.544, 18.987], [1.245, 4.624, 19.132], [7.765, 9.762, 20.941], [1.166, 0.838, 19.007], [3.988, 2.755, 22.338], [9.245, 2.761, 22.318], [10.537, 8.011, 22.685], [8.097, 1.014, 22.753], [10.493, 6.26, 20.731], [3.987, 6.256, 22.336], [5.24, 9.761, 20.755], [4.548, 9.24, 17.295], [6.444, 9.703, 18.167], [2.84, 8.005, 22.754], [7.981, 4.18, 14.963], [2.84, 4.506, 22.754], [5.283, 8.007, 22.711], [1.408, 1.006, 21.219], [3.756, 4.284, 15.959], [5.297, 6.22, 18.629], [1.408, 4.506, 21.216], [8.315, 10.548, 18.45], [2.839, 1.006, 22.759], [3.939, 3.639, 14.173], [9.245, 6.26, 22.318], [7.434, 4.365, 12.966], [1.097, 5.838, 16.928], [10.538, 4.508, 22.687], [6.755, 2.909, 17.016], [10.535, 1.011, 22.686], [5.283, 4.51, 22.712], [5.928, 3.114, 13.795], [5.241, 2.763, 20.755], [6.055, 1.02, 19.065], [9.279, 7.88, 18.641], [10.001, 9.714, 18.612], [6.315, 6.16, 16.864], [2.522, 2.755, 20.94], [8.864, 9.169, 15.372], [1.407, 8.007, 21.216], [9.244, 9.76, 22.318], [7.082, 2.031, 15.208], [7.767, 6.261, 20.939], [1.919, 7.97, 15.78], [1.359, 8.095, 18.96], [8.098, 8.011, 22.753], [6.652, 4.512, 21.237], [10.493, 9.761, 20.731], [3.52, 6.652, 17.8], [3.469, 2.186, 18.116], [3.072, 5.143, 13.207], [9.323, 6.884, 13.783], [0.614, 1.255, 15.002], [3.786, 8.016, 12.502], [0.787, 4.71, 10.166], [2.014, 7.604, 12.937], [7.486, 7.709, 14.117], [3.807, 10.346, 14.992], [6.137, 7.702, 15.766], [10.261, 9.901, 16.587], [10.085, 8.78, 13.561], [5.353, 9.415, 10.781], [6.344, 7.943, 19.111], [10.376, 3.236, 18.844], [9.731, 7.28, 15.808]]}, "notes_on_the_results": {"known_limit": "Where our DFT code holds a lanthanide's 4f shell in the core, it uses pslibrary's PAW files with an added f projector. That projector was set by agreement with VASP, so a repeat in VASP isn't wholly independent. "}, "run_times": ["melt and quench of 2 cells with the learned potential PET-MAD, 64 runs (158 atoms): 2,025 to 6,160 s each on 4 vCPUs (AMD EPYC, Intel Xeon).", "r²SCAN relaxation in our DFT code, 128 runs (158 atoms): 114 to 981 s each on 16 vCPUs (AMD EPYC, Intel Xeon).", "HSE06 single point in our DFT code, 4 runs (158 atoms): 711 to 928 s each on 16 vCPUs (Intel Xeon)."]}